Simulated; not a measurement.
{"formula": "Y2SeBr2", "space_group": "R-3m", "property": "electric field gradients and quadrupole couplings", "method": {"name": "r²SCAN+rVV10", "program": "our DFT code", "known_error": "In our tests on 74 crystals, 83 quadrupole couplings of various elements lay typically 10% from the measured ones, and within 25% four times in five, though small ones can be far off."}, "notes": ["The gradients are for atoms at rest. Vzz is the tensor's principal value of largest size. A coupling is the size of eQVzz/h, for the isotope's tabulated quadrupole moment Q (Stone, IAEA, INDC(NDS)-0833, 2021)."], "caution": "Some of these results are doubtful; see the notes after them.", "values": {"sites": {"Y": {"Vzz_1e21_V_per_m2": 0.05, "asymmetry": 0.0}, "Se": {"Vzz_1e21_V_per_m2": 0.58, "asymmetry": 0.0}, "Br": {"Vzz_1e21_V_per_m2": -0.72, "asymmetry": 0.0, "Vzz_axis": "along c", "isotope": "79Br", "quadrupole_coupling_size_MHz": 5.4, "highest_NQR_line_MHz": 2.7}}}, "structure": {"cell": {"a": 4.044, "c": 29.082}, "sites": [["Y", "6c", 0, 0, 0.3859], ["Se", "3a", 0, 0, 0], ["Br", "6c", 0, 0, 0.2196]], "relaxed_in": "r²SCAN+rVV10", "starting_structure": "a calculated one from the Alexandria database"}, "ground_state": {"method": "r²SCAN+rVV10", "program": "our DFT code", "energy_above_hull_meV_per_atom": 0, "magnetic_order": "none"}, "repeats": [{"of": "a calculation of field gradients", "report": ["Electric field gradients at Br, by VASP in r²SCAN+rVV10, for the crystal at rest. Vzz is the tensor's principal value of largest size, in 10²¹ V/m², and η its asymmetry. C_Q is the size of eQVzz/h, for ⁷⁹Br, which has spin 3/2 and Q = +308.7 mb. Every atom is held where it was in our DFT code's calculation of the field gradients.", "Br: Vzz = −0.78 along c and η = 0, so ⁷⁹Br has C_Q = 5.83 MHz and its NQR line at 2.91 MHz.", "Vzz at other sites: Y +0.04, Se +0.62.", "In our tests in r²SCAN, gradients of under 10²¹ V/m² differed between the two codes by 0.09 × 10²¹ or more at one site in ten.", "The number of sites follows from the structure, which the repeat holds, so it isn't checked."]}], "notes_on_the_results": {"notes": ["By Löwdin's projections, Br's p orbital along the axis of Vzz holds 1.80 electrons, and the two across it 1.79 each on average. These counts move charge from anions to cations, so they compare only between sites with like neighbours, and to about 0.03 electron. In our tests an imbalance of under 0.2 electron followed the gradient poorly.", "At Y and Se, a coarser mesh of k-points may change the gradient by up to a quarter, or by 0.04 × 10²¹ V/m² where it is small.", "The remaining notes are on the crystal's structure and ground state.", "The crystal's relaxation moved far from the starting structure.", "The crystal's relaxation began in space group C2/m with 5 atoms in the primitive cell, and ended within 0.03 Å of the higher symmetry of space group R-3m."]}, "run_times": {"this_property": ["Our DFT code, r²SCAN+rVV10 single point with electric field gradients, 2 runs (5 atoms): 3 s (1,728 k-points) and 4 s (3,200 k-points) on 16 vCPUs (AMD EPYC).", "Our DFT code, r²SCAN+rVV10 single point (5 atoms, 722 k-points): 21 s on 4 vCPUs (Intel Xeon).", "Together these used 3.3 vCPU-minutes."]}}